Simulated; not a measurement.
{"formula": "LiF", "space_group": "Fm-3m", "property": "sound speeds, the Debye temperature, and rough estimates of the thermal conductivity", "method": {"name": "Christoffel's equation for sound, starting from the crystal as relaxed in SCAN", "program": "VASP 6.6.1", "run_in": "SCAN", "by_quantity": ["Debye temperature, longitudinal speed of sound, transverse speed of sound: SCAN, from the elastic constants"], "in_general": "The elastic constants, from strained cells in the ground state's own method, give the speeds and the Debye temperature. Cahill's model gives the conductivity of a glass, and Slack's formula a rough one for the crystal, with no scattering calculated and the anharmonicity guessed from Poisson's ratio. In our test on 51 measured crystals, with r²SCAN's elastic constants, Slack's was typically off by a factor of 2.6, either way. The ground state's own program gives the stresses. Our own scripts fit the elastic constants to them, and apply the published formulas.", "as_run": ["VASP left the PAW compensation charge out of the functional (LNOAUGXC), except in each run's rough start in PBEsol.", "The strained cells have a finer grid for the orbitals than the relaxation had (PREC = Accurate)."]}, "structure": {"cell": {"a": 3.986}, "sites": [["Li", "4a", 0, 0, 0], ["F", "4b", 0.5, 0.5, 0.5]], "relaxed_in": "SCAN", "starting_structure": "a measured one from the Crystallography Open Database"}, "values": {"longitudinal_sound_speed_of_a_polycrystal_in_km/s": 7.59, "shear_sound_speed_of_a_polycrystal_in_km/s": 4.63, "Debye_mean_of_the_sound_speeds_in_km/s": 5.1, "highest_sound_speed_in_any_direction_in_km/s": 7.88, "lowest_sound_speed_in_any_direction_in_km/s": 4.16, "acoustic_impedance_of_a_polycrystal_in_MRayl": 20.8, "Debye_temperature_from_the_elastic_constants_in_K": 764, "least_lattice_thermal_conductivity_at_300_K_by_Cahill's_model_in_W/(m_K)": 1.7, "lattice_thermal_conductivity_at_300_K_by_Slack's_formula_in_W/(m_K)": 47.3}, "notes_on_the_results": {"notes": ["Sound, from the elastic constants by VASP's SCAN: in a polycrystal 7.59 km/s lengthwise and 4.63 in shear, from a bulk modulus of 79.5 GPa, a shear modulus of 58.9 GPa and a density of 2.74 g/cm³. Its acoustic impedance is 20.8 MRayl.", "The three waves' speeds in km/s are 7.21, 4.98 and 4.98 along a. Over all directions they range from 4.16 to 7.88.", "Debye temperature: 764 K, from a mean speed of 5.10 km/s, which is over the single crystal's directions and weights the slowest waves most.", "Cahill's model gives 1.70 W/(m K) at 300 K for the conductivity that its lattice would have as a glass, which is roughly the least that it could have.", "Slack's formula gives 47 W/(m K) at 300 K, for 2 atoms in the primitive cell and a Grüneisen parameter of 1.30, which is only guessed from Poisson's ratio, 0.20. No scattering of phonons was calculated.", "VASP left the PAW compensation charge out of the functional (LNOAUGXC), except in each run's rough start in PBEsol. The crystal was first relaxed again with that setting, which made its volume 0.8% smaller. This calculation doesn't test the error that LNOAUGXC itself brings.", "The strained cells have a finer grid for the orbitals than the relaxation had (PREC = Accurate).", "Each strained cell's stress is from a further run on its relaxed atoms, which was restarted until that stress changed by under 0.004 GPa."]}, "run_times": {"this_calculation": ["VASP, SCAN single point for the elastic constants, 4 runs (2 atoms): from 31 s (7×7×7 k-mesh, light settings) to 2.8 min (10×10×10 k-mesh, restarted until its stress was steady) on 4 vCPUs, summing to 6.6 min.", "The learned potential PET-OMat, finite-difference Hessian to precondition DFT's relaxation for the elastic constants, 3 runs (2 atoms): 1 to 16 s each on 4 vCPUs, summing to 19 s.", "VASP, SCAN relaxation for the elastic constants (2 atoms, 7×7×7 k-mesh, 3 steps): 96 s on 4 vCPUs (AMD EPYC).", "VASP, SCAN relaxation in a fixed cell for the elastic constants, 2 runs (2 atoms, 10×10×10 k-mesh, 1 step): 91 s to 1.8 min each on 4 vCPUs (AMD EPYC).", "Together these used 47 vCPU-minutes."]}}